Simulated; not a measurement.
{"formula": "TaVIr2Ge2", "space_group": "Pm", "property": "Bader charges", "method": {"name": "r²SCAN, with Bader's analysis of the density", "program": "our DFT code", "known_error": "In our tests on over 100 crystals, our DFT code's and VASP's mean charges of an element differed by 0.01 e in the median, and by about 0.3 e at most, in perchlorates, where our DFT code's match a calculation with all the electrons."}, "notes": ["Sites are numbered by element in the order of the structure's list, and are given only where an element's atoms differ by 0.05 e or more.", "A Bader charge is not an oxidation state: in a salt it's usually smaller, and in an alloy it also counts how the atoms share the space.", "Our own script averages the atoms' charges, and gives any maximum of the density on a bond between two like atoms of a non-metal or metalloid to those atoms.", "The values leave out spin–orbit coupling.", "The remaining notes are on the crystal's structure and ground state.", "In an intermetallic compound, boride, carbide or silicide of a transition metal, the gap in r²SCAN can be too wide as well as too narrow."], "values": {"mean_charges_e": {"Ta": 1.61, "V": 1.3, "Ir": -1.57, "Ge": 0.11}, "charges_of_unlike_sites_e": {"Ir1": -1.56, "Ir2": -1.52, "Ir3": -1.67, "Ir4": -1.52, "Ir5": -1.56, "Ir6": -1.62, "Ir7": -1.57, "Ir8": -1.52, "Ge1": 0.14, "Ge2": 0.1, "Ge3": 0.17, "Ge4": 0.11, "Ge5": 0.08, "Ge6": 0.11, "Ge7": 0.07, "Ge8": 0.14}, "mean_basin_volumes_Å3": {"Ta": 14.0, "V": 10.6, "Ir": 22.6, "Ge": 16.3}}, "structure": {"cell": {"a": 8.334, "b": 4.172, "c": 12.498, "beta": 109.47}, "sites": [["Ta", "1a", 0, 0, 0], ["Ta", "1a", 0.2452, 0, 0.4964], ["Ta", "1a", 0.4964, 0, 0.999], ["Ta", "1b", 0.6228, 0.5, 0.7462], ["V", "1a", 0.7473, 0, 0.4948], ["V", "1b", 0.1193, 0.5, 0.7448], ["V", "1b", 0.3747, 0.5, 0.25], ["V", "1b", 0.8715, 0.5, 0.2489], ["Ir", "1a", 0.1813, 0, 0.8684], ["Ir", "1a", 0.4389, 0, 0.372], ["Ir", "1a", 0.6865, 0, 0.8736], ["Ir", "1a", 0.9288, 0, 0.3699], ["Ir", "1b", 0.0645, 0.5, 0.129], ["Ir", "1b", 0.3046, 0.5, 0.6234], ["Ir", "1b", 0.5606, 0.5, 0.1274], ["Ir", "1b", 0.8116, 0.5, 0.6178], ["Ge", "1a", 0.1246, 0, 0.2508], ["Ge", "1a", 0.3701, 0, 0.7476], ["Ge", "1a", 0.6217, 0, 0.2486], ["Ge", "1a", 0.8723, 0, 0.7425], ["Ge", "1b", 0.2465, 0.5, 0.9974], ["Ge", "1b", 0.499, 0.5, 0.4959], ["Ge", "1b", 0.7504, 0.5, 0.0027], ["Ge", "1b", 0.9927, 0.5, 0.4933]], "relaxed_in": "r²SCAN", "starting_structure": "a calculated one from the Open Quantum Materials Database"}, "ground_state": {"method": "r²SCAN", "program": "our DFT code", "energy_above_hull_meV_per_atom": 12, "magnetic_order": "none"}, "run_times": {"this_property": ["Our DFT code, r²SCAN single point with Bader charges (24 atoms, 120 k-points): 62 s on 16 vCPUs (AMD EPYC)."]}}